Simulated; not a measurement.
{"formula": "Y2Ir2ZnAl", "space_group": "Ibam", "property": "plasma frequency and Fermi velocity", "method": {"name": "r²SCAN", "program": "The DFT code and BoltzTraP2 26.3.1", "known_error": "In our tests on 28 metals, its plasma frequencies missed the measured ones by 13% in the median and were mostly too high, most of all in the magnets Fe and FeSn, at 1.7 and 2.6 times the measured."}, "notes": ["BoltzTraP2 interpolated the bands from 2800 irreducible k-points. The sums over the Fermi surface are at 300 K, without spin–orbit coupling. The plasma frequency is Drude's, unscreened. All electrons are taken to have one mean free path λ, which isn't calculated. Correlations that make electrons heavier are left out."], "structure": {"cell": {"a": 5.711, "b": 14.11, "c": 5.751}, "sites": [["Y", "8j", 0.2361, 0.1719, 0], ["Ir", "8j", 0.2324, 0.3861, 0], ["Zn", "4a", 0, 0, 0.25], ["Al", "4b", 0.5, 0, 0.25]], "relaxed_in": "r²SCAN", "starting_structure": "a calculated one from the Alexandria database"}, "values": {"plasma_frequency_eV": 3.83, "rms_fermi_velocity_1e5_m_per_s": 4.44, "resistivity_times_mean_free_path_1e-16_ohm_m2": 16.1, "lowest_plasma_frequency_eV": 2.7, "highest_plasma_frequency_eV": 4.42, "resistivity_times_mean_free_path_along_best_axis_1e-16_ohm_m2": 12.4, "resistivity_times_mean_free_path_along_worst_axis_1e-16_ohm_m2": 28.2}, "ground_state": {"method": "r²SCAN", "program": "dft", "energy_above_hull_meV_per_atom": 45, "magnetic_order": "none"}, "notes_on_the_results": {"notes": ["The plasma frequency is 4.42 eV along c, 4.16 along a and 2.70 along b, with a root mean square of 3.83. On their own k-mesh, these sums have 0.55 states per eV and atom at the Fermi level.", "The resistivity times λ is 12.4 × 10⁻¹⁶ Ω m² along c, 14.3 along a and 28.2 along b, with a harmonic mean of 16.1."]}, "run_times": {"this_property": ["r²SCAN single point with band energies, 11 runs (12 atoms, 200 k-points): from 9 s (bands at 65 k-points) to 38 s (bands at 1,024 k-points) on 16 vCPUs (AMD EPYC), summing to 4.6 min.", "BoltzTraP2, band interpolation and Boltzmann transport, 5 runs (12 atoms, 5 bands): from 3 s (65 irreducible k-points) to 49 s (2,800 irreducible k-points) on 4 vCPUs (Intel Xeon), summing to 70 s.", "Together these used 78 vCPU-minutes."]}}